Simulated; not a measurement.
{"formula": "Rb2HgPdCl6", "space_group": "I4/mmm", "property": "band gap", "method": {"name": "HSE06, without phonons or spin–orbit coupling, but for the values that name the coupling", "program": "dft", "known_error": "We have no test on such crystals, and in our tests on nine compounds of Pd, Pt or Ir without moments, none an oxide, fluoride or chloride, HSE06 missed the measured gap by 0.3 eV on average, either way."}, "notes": ["HSE06's band edges were sought on its k-mesh, at points where the ground state's bands lie at or near their edges, and where its own levels pointed to a narrower gap. So a place that symmetry doesn't fix is usually taken from those bands, and is only rough.", "The change that spin–orbit coupling makes to the gap is from HSE06 made self-consistent with it.", "Coordinates of k are in the reciprocal axes of the conventional cell."], "values": {"band_gap_eV": 1.86, "gap_type": "indirect", "valence_top_at": "near k = (0.03, 0.03, 0.25)", "conduction_bottom_at": "zone-boundary point k = (0.5, 0.5, 0.5)", "least_direct_gap_eV": 2.16, "least_direct_gap_at": "zone-boundary point k = (0.5, 0.5, 0.5)", "band_gap_with_spin_orbit_eV": 1.87, "least_direct_gap_with_spin_orbit_eV": 2.17}, "structure": {"cell": {"a": 7.3, "c": 10.451}, "sites": [["Rb", "4d", 0, 0.5, 0.25], ["Hg", "2a", 0, 0, 0], ["Pd", "2b", 0, 0, 0.5], ["Cl", "4e", 0, 0, 0.2266], ["Cl", "8h", 0.2752, 0.2752, 0]], "relaxed_in": "r²SCAN+rVV10", "starting_structure": "a calculated one, made by putting other elements into a structure from the Materials Project or the Crystallography Open Database and relaxing it with the learned potential PET-OMat"}, "ground_state": {"method": "r²SCAN+rVV10", "program": "dft", "energy_above_hull_meV_per_atom": 21, "band_gap_eV": 0.89, "band_gap_with_spin_orbit_eV": 0.89, "magnetic_order": "none"}, "run_times": {"this_property": ["HSE06 single point with band energies, 2 runs (10 atoms): 15 s (75 k-points, bands at 6 k-points) and 16 s (16 k-points, bands at 2 k-points) on 16 vCPUs (AMD EPYC).", "HSE06+SOC single point with band energies (10 atoms, 16 k-points, bands at 2 k-points): 99 s on 16 vCPUs (Intel Xeon).", "Together these used 35 vCPU-minutes."]}}